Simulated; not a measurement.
{"formula": "Lu3Co", "space_group": "Pnma", "property": "Bader charges", "method": {"name": "r²SCAN, with Bader's analysis of the density", "program": "our DFT code", "known_error": "In our tests on over 100 crystals, our DFT code's and VASP's mean charges of an element differed by 0.01 e in the median, and by about 0.3 e at most, in perchlorates, where our DFT code's match a calculation with all the electrons."}, "notes": ["A Bader charge is not an oxidation state: in a salt it's usually smaller, and in an alloy it also counts how the atoms share the space.", "Our own script averages the atoms' charges, and gives any maximum of the density on a bond between two like atoms of a non-metal or metalloid to those atoms.", "Electrons between the atoms, as in an electride, count as an atom's unless the density has a maximum there.", "The remaining notes are on the crystal's structure and ground state.", "r²SCAN puts the magnetic metals Cr, Fe and Co too low in energy beside many of their compounds, so one that has been made can seem unstable, most of all where that element is among its competing phases."], "caution": "The crystal's structure or ground state is in some doubt; see the notes after the results.", "values": {"mean_charges_e": {"Lu": 0.84, "Co": -2.53}, "mean_basin_volumes_Å3": {"Lu": 21.3, "Co": 28.8}}, "structure": {"cell": {"a": 6.758, "b": 8.991, "c": 6.096}, "sites": [["Lu", "4c", 0.0426, 0.25, 0.1318], ["Lu", "8d", 0.1759, 0.0652, 0.6783], ["Co", "4c", 0.3915, 0.25, 0.964]], "relaxed_in": "r²SCAN", "starting_structure": "a calculated one from the Materials Project"}, "ground_state": {"method": "r²SCAN", "program": "our DFT code", "energy_above_hull_meV_per_atom": 9, "magnetic_order": "antiferromagnetic", "kind_of_order_is_decided_in_this_method": false}, "notes_on_the_results": {"notes": ["The remaining notes are on the crystal's structure and ground state.", "The magnetic order is undecided, since the lowest states are too close to rank with confidence. DFT often gives a metal weak moments that the real one lacks, so this one's may not be real."]}, "run_times": {"this_property": ["Our DFT code, r²SCAN single point with Bader charges (16 atoms, 240 k-points, spin-polarised): 8.6 min on 16 vCPUs (AMD EPYC)."]}}